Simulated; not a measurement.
{"formula": "C22H20N6NiS4", "space_group": "P-1", "property": "effective masses", "method": {"name": "r²SCAN+rVV10 without spin–orbit coupling or phonons, as the bare bands' conductivity masses, averaged over each edge's carriers at 300 K", "program": "The DFT code and BoltzTraP2 26.3.1"}, "notes": ["A carrier's mass is the harmonic mean over directions.", "The distance to the next band is the least at one k-point, among the states within 0.1 eV of the edge.", "A density-of-states mass gives the effective density of states at 300 K, and can lie under the conductivity mass where a band isn't parabolic.", "Values are capped at 50 mₑ. A heavier mass is only rough, and the interpolation's noise can make it far too light.", "Coordinates of k are in the reciprocal axes of the conventional cell."], "caution": "Some of these results are doubtful; see the notes after them.", "values": {"electron_mass_mₑ": 5.6, "electron_masses_by_direction_mₑ": {"at 15° from the normal to the ac plane": 2.8, "at 19° from a": 6.4, "at 10° from the normal to the ab plane": 36}, "electron_density_of_states_mass_mₑ": 4.9, "effective_density_of_conduction_states_at_300_K_per_cm3": 2.7e+20, "conduction_bottom_at": "Γ", "distance_to_the_next_conduction_band_eV": 0.05, "hole_mass_mₑ": 23, "hole_masses_by_direction_mₑ": {"at 5° from the normal to the ac plane": 12, "at 3° from a": 26, "normal to the ab plane": "over 50"}, "hole_density_of_states_mass_mₑ": 9.4, "effective_density_of_valence_states_at_300_K_per_cm3": 7.2e+20, "valence_top_at": "zone-boundary point k = (0.5, 0.5, 0.5)", "distance_to_the_next_valence_band_eV": 0.86}, "structure": {"cell": {"a": 8.285, "b": 8.194, "c": 9.874, "alpha": 89.68, "beta": 66.86, "gamma": 75.29}, "sites": [["Ni", "1a", 0, 0, 0], ["C", "2i", 0.0688, 0.6288, 0.6779], ["C", "2i", 0.0549, 0.213, 0.487], ["C", "2i", 0.1773, 0.0802, 0.5113], ["C", "2i", 0.176, 0.1114, 0.2359], ["C", "2i", 0.2488, 0.6387, 0.9587], ["C", "2i", 0.3041, 0.9585, 0.3947], ["C", "2i", 0.3004, 0.9768, 0.255], ["C", "2i", 0.3087, 0.4651, 0.9717], ["C", "2i", 0.3598, 0.7189, 0.8542], ["C", "2i", 0.4383, 0.8129, 0.4172], ["C", "2i", 0.4629, 0.3699, 0.2441], ["N", "2i", 0.0559, 0.2267, 0.3508], ["N", "2i", 0.3171, 0.4441, 0.3265], ["N", "2i", 0.3563, 0.3216, 0.9828], ["H", "2i", -0.0119, 0.5581, 0.7583], ["H", "2i", 0.0459, 0.6892, 0.4267], ["H", "2i", 0.1498, 0.6771, 0.7237], ["H", "2i", 0.1561, 0.5488, 0.5746], ["H", "2i", 0.1728, 0.0718, 0.6222], ["H", "2i", 0.1696, 0.133, 0.1298], ["H", "2i", 0.3966, 0.8877, 0.1599], ["H", "2i", 0.396, 0.6966, 0.4174], ["H", "2i", 0.4492, 0.834, 0.5218], ["H", "2i", 0.4282, 0.2091, 0.6749], ["S", "2i", 0.0287, 0.7499, 0.0745], ["S", "2i", 0.2801, 0.933, 0.8415]], "relaxed_in": "r²SCAN+rVV10", "starting_structure": "a measured one from the Crystallography Open Database"}, "ground_state": {"method": "r²SCAN+rVV10", "program": "dft", "energy_above_hull_meV_per_atom": 255, "magnetic_order": "none"}, "notes_on_the_results": {"notes": ["Holes, whose edge lies at the zone-boundary point k = (0.5, 0.5, 0.5): 11.7 mₑ at 5° from the normal to the ac plane, 25.7 at 3° from a and 120 normal to the ab plane, with a harmonic mean of 22.7. Their density-of-states mass, with all bands and valleys, is 9.40 mₑ. At the edge's own wavevector, the next band lies 0.94 eV lower. Among the states within 0.1 eV of the edge, that vertical distance falls to about 0.86 eV.", "The gap of these bands, 1.17 eV, is well under HSE06's with spin–orbit coupling, 2.01, so their edges may be other states than the real ones, or have other shapes.", "The remaining notes are on the crystal's structure and ground state.", "Its volume ends 7% smaller and its cell's b ends 7% shorter than in the measured structure from which it began. The calculation leaves out thermal and zero-point expansion.", "In our tests on crystals of molecules, so narrow a gap in r²SCAN+rVV10 was typically 40 to 50% narrower than HSE06's."], "on_the_method": {"known_error": "We have no test on crystals of molecules or on bands as narrow as its electrons' and holes', whose masses depend strongly on the functional, and whose real carriers often hop as small polarons."}}, "run_times": {"this_property": ["r²SCAN+rVV10 single point with band energies, 4 runs (53 atoms, 18 k-points): from 26 s (bands at 51 k-points) to 85 s (bands at 300 k-points) on 16 vCPUs (Intel Xeon), summing to 4.0 min.", "BoltzTraP2, band interpolation and Boltzmann transport (53 atoms, 6 bands, 311 irreducible k-points): 3 s on 4 vCPUs (AMD EPYC).", "Together these used 63 vCPU-minutes."]}}